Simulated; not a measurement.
{"series": "IrO(MeCp)* → IrO* + (MeCp)* (MeCp is methylcyclopentadienyl, C6H7), on the clean faces of conductors", "what_changes": "the face", "about": "These values are gathered from the members' own records, and the series may have further members that aren't given here. A pair of members is compared in the methods that have both. The methods disagree on it if two put it in opposite orders, each by more than any stated margin, and it's otherwise too close to tell if one is within that margin. Signs are counted likewise. A percentage is null where the mean size is within the margin. Agreement between methods doesn't show that they're right.", "quantities": [{"quantity": "the reaction's energy, in eV", "methods_and_checks": ["Plane-wave PAW DFT. rev-vdW-DF2 made the structures and vibrations, from starts that learned potentials proposed, and r²SCAN+rVV10, optB88-vdW and RPBE are single points on those structures. optB88-vdW is close kin to rev-vdW-DF2, so their agreement shows little, and RPBE has no dispersion, so it binds large fragments too weakly. A star marks what is adsorbed. Each fragment is alone in its cell on a clean face, where a film that grows is crowded and rough. Energies are electronic, with no zero-point energy unless they say so. Against 9 binding energies of H, O and small molecules on Ru, Rh and Ir, derived from measurements, the mean absolute error was 0.33 eV (29% of the mean size) in rev-vdW-DF2, 0.49 (43%) in r²SCAN+rVV10, 0.33 (29%) in optB88-vdW and 0.29 (25%) in RPBE. In rev-vdW-DF2, all of them were too strong. RPBE's error is mostly that of NH₃ and two alkanes, which it binds too weakly or not at all. In rev-vdW-DF2, 7 differences between them of over 0.2 eV (0.61 on average) were 25% off, and 100% had the right sign. So rev-vdW-DF2 missed our pass mark (0.2 eV and 25%, with differences under 50% off and 85% right in sign). Trends between faces are barely tested. No measured case had a halogen, a precursor or a large ligand, or was on Mo or a compound. In all 26 whole reactions that were checked against tabulated enthalpies (of metal halides, carbonyls and RuO₄), all four methods put the way from the gaseous precursor to the film too far uphill, by a mean 1.6 to 1.9 eV a molecule (47% to 57% of the mean size). Their spread doesn't show this error, and how it's shared among the steps is unknown."], "members": [{"member": "Ir(100)", "note": "IrO(MeCp)* has a ring that lies on the slab, and holds its Ir by only one carbon, so it's well on the way to splitting.", "rev-vdW-DF2": -1.31, "r²SCAN+rVV10": -1.43, "optB88-vdW": -1.32, "RPBE": -1.43}, {"member": "Ir(111)", "note": "IrO(MeCp)* has a ring that lies on the slab, and holds its Ir by only one carbon, so it's well on the way to splitting.", "rev-vdW-DF2": -0.58, "r²SCAN+rVV10": -0.64, "optB88-vdW": -0.56, "RPBE": -0.63}, {"member": "Ir(211)", "note": "IrO(MeCp)* has a ring that lies on the slab, and holds its Ir by only one carbon, so it's well on the way to splitting.", "rev-vdW-DF2": -1.04, "r²SCAN+rVV10": -1.03, "optB88-vdW": -1.02, "RPBE": -1.24}], "agreement": {"margin": 0.05, "all methods but RPBE": {"on_each_member's_sign": {"agree": 3, "disagree": 0}, "on_each_pair's_order": {"agree": 3, "disagree": 0}}, "all methods": {"on_each_member's_sign": {"agree": 3, "disagree": 0}, "on_each_pair's_order": {"agree": 3, "disagree": 0}}, "r²SCAN+rVV10 against rev-vdW-DF2": {"on_each_member's_sign": {"agree": 3, "disagree": 0}, "on_each_pair's_order": {"agree": 3, "disagree": 0}, "mean_difference": -0.0567, "mean_absolute_difference_as_percent_of_the_mean_size": 6.5, "mean_absolute_difference_in_changes_between_members_as_percent_of_their_mean_size": 17.8}, "optB88-vdW against rev-vdW-DF2": {"on_each_member's_sign": {"agree": 3, "disagree": 0}, "on_each_pair's_order": {"agree": 3, "disagree": 0}, "mean_difference": 0.01, "mean_absolute_difference_as_percent_of_the_mean_size": 1.7, "mean_absolute_difference_in_changes_between_members_as_percent_of_their_mean_size": 4.1}, "RPBE against rev-vdW-DF2": {"on_each_member's_sign": {"agree": 3, "disagree": 0}, "on_each_pair's_order": {"agree": 3, "disagree": 0}, "mean_difference": -0.123, "mean_absolute_difference_as_percent_of_the_mean_size": 12.6, "mean_absolute_difference_in_changes_between_members_as_percent_of_their_mean_size": 20.5}}}, {"quantity": "the barrier, as the rise from the reactants to the highest of them, the top and the products, in eV", "methods_and_checks": ["Plane-wave PAW DFT. rev-vdW-DF2 made the structures and vibrations, from starts that learned potentials proposed, and r²SCAN+rVV10, optB88-vdW and RPBE are single points on those structures. optB88-vdW is close kin to rev-vdW-DF2, so their agreement shows little, and RPBE has no dispersion, so it binds large fragments too weakly. A star marks what is adsorbed. Each fragment is alone in its cell on a clean face, where a film that grows is crowded and rough. Energies are electronic, with no zero-point energy unless they say so. Against 15 barriers of small molecules on Ru, Rh, Ir and NiAl, derived from measurements (three are those of functionals that match molecular beams, one of them RPBE), the mean absolute error was 0.41 eV (46% of the mean size) in rev-vdW-DF2, 0.50 (55%) in r²SCAN+rVV10, 0.35 (39%) in optB88-vdW and 0.16 (18%) in RPBE. On average rev-vdW-DF2 put the 7 from the gas 0.56 eV (77%) too low, the 5 splittings on the surface 0.29 eV (31%) too low and the 3 recombinations 0.28 eV (22%) too high. In rev-vdW-DF2, 29 differences between them of over 0.2 eV (0.87 on average) were 58% off, and 86% had the right sign. So rev-vdW-DF2 missed our pass mark (0.2 eV and 25%, with differences under 50% off and 85% right in sign). RPBE met it. Trends between faces are barely tested. No measured case had a halogen, a precursor or a large ligand, or was on Mo or a silicide. In all 26 whole reactions that were checked against tabulated enthalpies (of metal halides, carbonyls and RuO₄), all four methods put the way from the gaseous precursor to the film too far uphill, by a mean 1.6 to 1.9 eV a molecule (47% to 57% of the mean size). Their spread doesn't show this error, and how it's shared among the steps is unknown."], "members": [{"member": "Ir(100)", "note": "IrO(MeCp)* has a ring that lies on the slab, and holds its Ir by only one carbon, so it's well on the way to splitting.", "rev-vdW-DF2": 0.22, "r²SCAN+rVV10": 0.15, "optB88-vdW": 0.25, "RPBE": 0.24}, {"member": "Ir(111)", "note": "On the lowest proposed path DFT couldn't converge this step's saddle, so the barrier is only an estimate, which may be too high or too low. IrO(MeCp)* has a ring that lies on the slab, and holds its Ir by only one carbon, so it's well on the way to splitting. ", "r²SCAN+rVV10": 1.09, "optB88-vdW": 0.94, "RPBE": 0.61}, {"member": "Ir(211)", "note": "IrO(MeCp)* has a ring that lies on the slab, and holds its Ir by only one carbon, so it's well on the way to splitting.", "rev-vdW-DF2": 0.24, "r²SCAN+rVV10": 0.25, "optB88-vdW": 0.3, "RPBE": 0.52}]}]}